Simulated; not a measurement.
{"formula": "LaAu2ZnGe", "space_group": "I-4m2", "property": "orbital make-up of the electronic states", "method": {"name": "r²SCAN, with Löwdin's projections of the states", "program": "our DFT code", "known_error": "In our tests on 61 crystals, our DFT code and VASP agreed within 0.05 eV on a centre and 1 point on a share nine times in ten, but another choice of orbitals often changes a share by 10 to 60% of itself, and typically moves a centre by 0.1 eV, or by 0.3 for an early metal's d and 0.7 for a metal's p."}, "notes": ["Our DFT code projects the states on free atoms' orbitals, made orthogonal by Löwdin's method, and our own script averages over energy, so counts and shares are approximate.", "A shell's centre is the mean energy of the middle 80% of its filled states, over all its element's atoms, and its marks are the means around their 10% and 90% points. Its count includes its share of the bonds, so a formally empty shell has one too.", "In our tests against measurement (in arXiv:1505.05245 and arXiv:2007.11150), r²SCAN put the d states of Zn and Cd 1.6 to 3.2 eV too high.", "Energies are from the Fermi level, and states are counted down to −12 eV, or −17 for La 5d, Zn 3d, Ge 4s and Ge 4p. A shell may have gaps between its marks, so its centre is a mean and needn't be a level. Weight in a distant band can pull a mark far out, and the centre too.", "Densities of states are of both spins, and are converged to about 5%, except beside narrow peaks and in dips. Those at the Fermi level are averaged over about 0.1 eV, so beside a steep edge they take in its tail.", "The rest of the states lies in shells that aren't named, such as most elements' outer s, or in no orbital, as between the atoms. Most metals' empty p shells aren't projected on, so their neighbours' counts and shares take in part of that weight.", "The d shell of La is wide enough to take in part of the neighbours' states, so its weight in the filled states and at the Fermi level can be too high.", "The f shell of La is empty in the free atom, so its count is mixed in from other states, and its weight in the filled states and at the Fermi level depends much on the projection.", "These states are calculated without spin–orbit coupling, which would split Au 5d."], "structure": {"cell": {"a": 4.42, "c": 10.748}, "sites": [["La", "2a", 0, 0, 0], ["Au", "4e", 0, 0, 0.3733], ["Zn", "2c", 0, 0.5, 0.25], ["Ge", "2d", 0, 0.5, 0.75]], "relaxed_in": "r²SCAN", "starting_structure": "a calculated one from the Open Quantum Materials Database"}, "values": {"filled_shells": {"La 5d": {"electrons_per_atom": 2.2, "centre_eV": -2.48, "lower_mark_eV": -7.0, "upper_mark_eV": -0.3}, "La 4f": {"electrons_per_atom": 0.2, "centre_eV": -1.81, "lower_mark_eV": -5.7, "upper_mark_eV": -0.2}, "Au 5d": {"electrons_per_atom": 9.6, "centre_eV": -5.18, "lower_mark_eV": -6.6, "upper_mark_eV": -3.6}, "Zn 3d": {"electrons_per_atom": 10.0, "centre_eV": -7.61, "lower_mark_eV": -7.8, "upper_mark_eV": -6.5}, "Ge 4s": {"electrons_per_atom": 1.6, "centre_eV": -8.85, "lower_mark_eV": -10.5, "upper_mark_eV": -2.7}, "Ge 4p": {"electrons_per_atom": 3.2, "centre_eV": -3.38, "lower_mark_eV": -7.0, "upper_mark_eV": -0.6}}, "states_at_the_fermi_level_per_eV_per_atom": 0.41, "mean_states_per_eV_per_atom_in_ranges_from_the_fermi_level": {"−1.5 to 0 eV": 0.47, "−0.3 to 0 eV": 0.42, "0 to 0.3 eV": 0.39, "0 to 1.5 eV": 0.41}, "shares_at_the_fermi_level_percent": {"La 5d": 39, "Ge 4p": 16, "Au 5d": 8, "La 4f": 6, "Ge 4s": 2, "the rest": 29}, "states_at_the_fermi_level_per_eV_per_atom_of_its_element": {"La 5d": 0.79, "La 4f": 0.11, "Au 5d": 0.083, "Zn 3d": 0.008, "Ge 4s": 0.037, "Ge 4p": 0.33}}, "ground_state": {"method": "r²SCAN", "program": "our DFT code", "energy_above_hull_meV_per_atom": 57, "magnetic_order": "none"}, "notes_on_the_results": {"notes": ["Within 1.5 eV of the Fermi level the density of states, per eV and atom and averaged over about 0.1 eV, is highest (0.63) at the upper end of that range. Within 1.5 eV of the Fermi level it is lowest (0.33) at +1.10 eV."]}, "run_times": {"this_property": ["Our DFT code, r²SCAN single point with density of states (5 atoms, 9×9×9 k-mesh, 16×16×16 k-mesh for the density of states): 58 s on 4 vCPUs (AMD EPYC)."]}}